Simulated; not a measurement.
{"formula": "C12H16Cl2O2", "space_group": "P2_1/c", "property": "spin–orbit splittings at the band edges", "method": {"name": "r²SCAN with spin–orbit coupling", "program": "dft", "known_error": "In our tests on 11 semiconductors with no atom heavier than tellurium, r²SCAN's split-off energies were typically 5% under the measured ones (in Carrier and Wei, arXiv:cond-mat/0403409), while its gaps are usually too narrow, and its spin splittings have had only one test against measurement (Sakano et al., arXiv:1205.3005)."}, "notes": ["The bands, and so the gap, were made self-consistent with spin–orbit coupling, with no atom moved.", "The crystal has an inversion, which with time reversal keeps every level twofold, so no band's spins are split.", "Coordinates of k are in the reciprocal axes of the conventional cell.", "The remaining notes are on the crystal's structure and ground state.", "In a crystal of molecules, the gap in r²SCAN+rVV10 was typically 35 to 45% narrower than by G₀W₀ in our tests."], "structure": {"cell": {"a": 4.908, "b": 8.159, "c": 15.073, "beta": 94.56}, "sites": [["C", "4e", 0.0113, 0.2036, 0.4369], ["C", "4e", 0.0249, 0.5498, 0.2096], ["C", "4e", 0.1606, 0.1218, 0.3652], ["C", "4e", 0.3143, 0.6101, 0.4574], ["C", "4e", 0.3252, 0.591, 0.5498], ["C", "4e", 0.4892, 0.519, 0.4087], ["H", "4e", 0.0868, -0.0043, 0.2382], ["H", "4e", 0.1119, 0.6147, 0.0291], ["H", "4e", 0.1571, 0.2396, 0.9864], ["H", "4e", 0.1687, 0.6407, 0.2381], ["H", "4e", 0.1697, 0.6927, 0.4228], ["H", "4e", 0.2911, 0.2118, 0.3353], ["H", "4e", 0.296, 0.0276, 0.3957], ["H", "4e", 0.4821, 0.5309, 0.3369], ["O", "4e", 0.1655, 0.6748, 0.6042], ["Cl", "4e", 0.2327, 0.1155, 0.67]], "relaxed_in": "r²SCAN+rVV10", "starting_structure": "a measured one from the Crystallography Open Database"}, "values": {"r²SCAN_gap_without_the_coupling_eV": 3.64, "r²SCAN_gap_with_the_coupling_eV": 3.64, "valence_top_at": "zone-boundary point k = (0.5, 0, 0)", "conduction_bottom_at": "zone-boundary point k = (0, 0.5, 0.5)", "valence_spin_splitting_meV": 0, "valence_spin_splitting_coefficient_α_eV_Å": 0, "conduction_spin_splitting_meV": 0, "conduction_spin_splitting_coefficient_α_eV_Å": 0}, "ground_state": {"method": "r²SCAN+rVV10", "program": "dft", "energy_above_hull_meV_per_atom": 174, "magnetic_order": "none"}, "notes_on_the_results": {"notes": ["Without the coupling, neither edge is a threefold level that lies clear of the other bands, so no split-off energy is given."]}, "run_times": {"this_property": ["r²SCAN single point, 2 runs (64 atoms): 7 s (16 k-points) and 16 s (72 k-points) on 16 vCPUs (AMD EPYC).", "r²SCAN single point with band energies, 2 runs (64 atoms, 16 k-points): 15 s (bands at 31 k-points) and 24 s (bands at 67 k-points) on 16 vCPUs (AMD EPYC).", "r²SCAN+SOC single point with band energies (64 atoms, 16 k-points, with a search for the band edges over many further k-points): 20 s on 16 vCPUs (AMD EPYC).", "Together these used 22 vCPU-minutes."]}}